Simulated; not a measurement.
{"formula": "LaCoIn5", "space_group": "P4/mmm", "property": "Bader charges", "method": {"name": "r²SCAN, with Bader's analysis of the density", "program": "our DFT code", "known_error": "In our tests on over 100 crystals, our DFT code's and VASP's mean charges of an element differed by 0.01 e in the median, and by about 0.3 e at most, in perchlorates, where our DFT code's match a calculation with all the electrons."}, "notes": ["Sites are numbered by element in the order of the structure's list, and are given only where an element's atoms differ by 0.05 e or more.", "A Bader charge is not an oxidation state: in a salt it's usually smaller, and in an alloy it also counts how the atoms share the space.", "Our own script averages the atoms' charges, and gives any maximum of the density on a bond between two like atoms of a non-metal or metalloid to those atoms.", "Electrons between the atoms, as in an electride, count as an atom's unless the density has a maximum there.", "The remaining notes are on the crystal's structure and ground state.", "r²SCAN puts the magnetic metals Cr, Fe and Co too low in energy beside many of their compounds, so one that has been made can seem unstable, most of all where that element is among its competing phases."], "caution": "The crystal's structure or ground state is in some doubt; see the notes after the results.", "structure": {"cell": {"a": 4.645, "c": 7.644}, "sites": [["La", "1a", 0, 0, 0], ["Co", "1b", 0, 0, 0.5], ["In", "1c", 0.5, 0.5, 0], ["In", "4i", 0, 0.5, 0.3124]], "relaxed_in": "r²SCAN", "starting_structure": "a calculated one from the Materials Project"}, "values": {"mean_charges_e": {"La": 1.22, "Co": -0.45, "In": -0.15}, "charges_of_unlike_sites_e": {"In1": -0.45, "In2": -0.08}, "mean_basin_volumes_Å3": {"La": 22.8, "Co": 16.4, "In": 25.1}}, "ground_state": {"method": "r²SCAN", "program": "our DFT code", "energy_above_hull_meV_per_atom": 16, "magnetic_order": "antiferromagnetic"}, "notes_on_the_results": {"notes": ["The remaining notes are on the crystal's structure and ground state.", "Only some starts reach its moments, and DFT often gives such a metal moments that the real one lacks, so this one's may not be real."]}, "run_times": {"this_property": ["Our DFT code, r²SCAN single point with Bader charges (14 atoms, 256 k-points, spin-polarised): 23 s on 16 vCPUs (AMD EPYC)."]}}